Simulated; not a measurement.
{"formula": "La8CoRu2", "space_group": "C2/m", "property": "Mössbauer parameters", "of": {"nucleus": "99Ru"}, "method": {"name": "r²SCAN", "program": "our DFT code", "known_error": "In our tests its isomer shifts missed 11 measured ones by 0.06 mm/s on average, of a range of 1.9."}, "notes": ["The parameters are for atoms at rest. Velocities are for the γ ray of 89.4 keV. The coupling is eQVzz, for the excited level's tabulated quadrupole moment Q of +231 mb (Stone, IAEA, INDC(NDS)-0833, 2021).", "The isomer shift is against Ru metal, from the density at the nucleus by a straight line that is fitted to the measured shifts of 11 sites. Four of those are complex ions, which we calculated in salts of our own choice. We haven't compared this nucleus's calculated couplings with measured ones.", "The remaining notes are on the crystal's structure and ground state.", "r²SCAN puts the magnetic metals Cr, Fe and Co too low in energy beside many of their compounds, so one that has been made can seem unstable, most of all where that element is among its competing phases."], "values": {"sites": {"Ru": {"isomer_shift_mm_per_s": 0.18, "quadrupole_coupling_mm_per_s": -1.01, "Vzz_1e21_V_per_m2": -13.0, "asymmetry": 0.08, "Vzz_axis": "at 82° to its shortest bond (to La)"}}}, "structure": {"cell": {"a": 12.451, "b": 8.829, "c": 6.562, "beta": 102.94}, "sites": [["La", "4i", 0.155, 0, 0.7949], ["La", "4i", 0.4109, 0, 0.2291], ["La", "8j", 0.1282, 0.2068, 0.2876], ["Co", "2a", 0, 0, 0], ["Ru", "4i", 0.3183, 0, 0.6073]], "relaxed_in": "r²SCAN", "starting_structure": "a calculated one from the Alexandria database"}, "ground_state": {"method": "r²SCAN", "program": "our DFT code", "energy_above_hull_meV_per_atom": 71, "magnetic_order": "none"}, "repeats": [{"of": "a Mössbauer calculation", "report": ["Mössbauer parameters of ⁹⁹Ru, by VASP in r²SCAN, for the crystal at rest and without moments. Every atom is held where it was in our DFT code's calculation of the quadrupole splitting.", "Ru: quadrupole coupling eQVzz −1.04 mm/s, from Vzz = −13.4 at 82° to its shortest bond (to La) and η = 0.11.", "Vzz is in 10²¹ V/m², and the coupling is for Q = +231 mb, which is the excited level's.", "By ABINIT in r²SCAN, with every atom held where it was in our DFT code's calculation, the isomer shift of ⁹⁹Ru is +0.12 mm/s at Ru. ABINIT freezes the core electrons, so it has a straight-line calibration of its own, which misses 11 measured sites by 0.06 mm/s on average.", "ABINIT's shift is for our DFT code's structure, and comes from a line of its own, fitted to nearly the same measured crystals. The number of sites follows from the structure, which the repeat holds, so it isn't checked."]}], "notes_on_the_results": {"notes": ["By Löwdin's projections, Ru's d orbitals hold 7.51 electrons, and dxy + dx²−y² − (dxz + dyz)/2 − dz² is −0.04, with z along the axis of Vzz. These counts move charge from anions to cations, so they compare only between sites with like neighbours, and to about 0.03 electron. A positive imbalance makes Vzz more positive, but uneven p orbitals, which aren't counted, often outweigh it."]}, "run_times": {"this_property": ["Our DFT code, r²SCAN single point with electric field gradients, 2 runs (11 atoms): 23 s (288 k-points) and 39 s (576 k-points) on 16 vCPUs (AMD EPYC).", "Our DFT code, r²SCAN single point (11 atoms, 288 k-points): 37 s on 16 vCPUs (AMD EPYC).", "Together these used 26 vCPU-minutes."]}}